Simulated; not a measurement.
{"formula": "AgSbSe2F6", "space_group": "C2/c", "property": "relaxed structure and formation energy", "method": {"name": "r²SCAN", "program": "dft", "known_error": "On oxides and halides in our tests, it missed measured formation enthalpies by 0.07 eV per atom and volumes by 1% on average. Its competing phases and elements may have used any of our builds. Put on one zero, their energies agreed within 0.13 meV per atom in nine of ten, but about one magnetic run in fifty ended in another state."}, "notes": ["The values with spin–orbit coupling rest on a further run, with no atom moved. All the others leave it out.", "The hull is built from a list of measured and predicted phases of these elements, in the same method. Most of those were relaxed by a learned potential and then loosely by DFT, which in a few left the potential's cell as it was.", "In our tests the cohesive energies of 22 transition metals missed by 0.4 eV per atom on average, and a compound carries its elements' errors in proportion.", "A label such as Ag1 counts that element's sites, in the structure's order.", "The formation energy is relative to fcc Ag, rhombohedral Sb, trigonal Se and F₂ molecules.", "Our list of phases has no other structure of this formula, so none was compared.", "r²SCAN puts Cu's and Ag's filled d levels too high, so such a compound's gap is typically 1 to 2 eV too narrow, and can close."], "values": {"formation_energy_eV_per_atom": -1.797, "energy_above_hull_meV_per_atom": 0, "cohesive_energy_eV_per_atom": 3.37, "band_gap_eV": 1.99, "gap_is_direct": true, "least_direct_gap_eV": 1.99, "density_g_per_cm3": 4.57, "volume_Å3_per_atom": 18.24, "magnetic_order": "none", "formation_energy_with_spin_orbit_eV_per_atom": -1.791, "band_gap_with_spin_orbit_eV": 1.98, "least_direct_gap_with_spin_orbit_eV": 1.98, "dimensions_of_bonding": 3, "is_polar": false, "nearest_neighbours_Å": {"Sb–F": 1.89, "Se–Se": 2.35, "Ag–F": 2.41, "Ag–Se": 2.78}, "neighbours": {"Ag1": "6 Se (2 at 2.78, 2 at 3.06 and 2 at 3.13 Å) and 1 F at 2.89 Å [distorted AgSe₆F pentagonal bipyramid]", "Ag2": "6 F at 2.41 to 2.57 Å [distorted AgF₆ trigonal prism; 1 more F at 3.05 Å]", "Sb1, Sb2 and Sb3": "6 F at 1.89 to 1.90 Å [SbF₆ octahedron]", "Se1 and Se2": "2 Se at 2.35 to 2.36 Å (100° apart) and 1 Ag at 3.06 to 3.13 Å", "Se3": "2 Se at 2.36 Å (100° apart) and 1 Ag at 2.78 Å", "F1": "1 Sb at 1.89 Å and 1 Ag at 2.89 Å (Sb–F–Ag 180°)", "F2, F6 and F8": "1 Sb at 1.89 Å", "F3, F4, F5, F7, F9 and F10": "1 Sb at 1.90 Å and 1 Ag at 2.41 to 2.57 Å (Sb–F–Ag 116 to 167°)"}, "shortest_distances_of_other_pairs_Å": {"Ag–Sb": 3.82}, "lowest_mixture_of_other_formulas": [{"formula": "AgSbF6", "space_group": "Ia-3", "share_of_atoms": 0.8, "formation_energy_eV_per_atom": -2.225, "structure_is_from": "the Materials Project"}, {"formula": "Se", "share_of_atoms": 0.2}], "energy_above_that_mixture_meV_per_atom": -16}, "measured": ["Measured at 173 K: a = 21.821 Å, b = 10.748 Å, c = 10.718 Å and β = 119.11° (Aris et al., Dalton Transactions, 2011; COD 7015144). The relaxed volume is 0.3% smaller. In the measured cell, the relaxed fractional coordinates put every atom within 0.14 Å of its measured place.", "Measured: volume 18.30 Å³/atom (173 K, diffraction)."], "structure": {"cell": {"a": 21.846, "b": 10.665, "c": 10.721, "beta": 118.8}, "sites": [["Ag", "4e", 0, 0.026, 0.25], ["Ag", "8f", 0.1686, 0.4756, 0.6555], ["Sb", "4c", 0.25, 0.25, 0], ["Sb", "4d", 0.25, 0.25, 0.5], ["Sb", "4e", 0, 0.4749, 0.25], ["Se", "8f", 0.0461, 0.1727, 0.6067], ["Se", "8f", 0.0673, 0.1616, 0.0873], ["Se", "8f", 0.1045, 0.0285, 0.5332], ["F", "4e", 0, 0.2974, 0.25], ["F", "4e", 0, 0.6524, 0.25], ["F", "8f", 0.0519, 0.4764, 0.4518], ["F", "8f", 0.0846, 0.474, 0.2407], ["F", "8f", 0.1653, 0.2874, 0.5024], ["F", "8f", 0.1694, 0.1514, 0.8953], ["F", "8f", 0.1931, 0.3803, 0.0102], ["F", "8f", 0.2056, 0.1182, 0.3692], ["F", "8f", 0.2251, 0.3644, 0.3469], ["F", "8f", 0.2397, 0.3202, 0.8277]], "relaxed_in": "r²SCAN", "before_relaxation": {"source": "a measured one from the Crystallography Open Database", "space_group": "C2/c", "cell": {"a": 21.821, "b": 10.748, "c": 10.718, "beta": 119.11}, "sites": [["Ag", "4e", 0, 0.0191, 0.25], ["Ag", "8f", 0.1682, 0.4779, 0.6556], ["Sb", "4c", 0.25, 0.25, 0], ["Sb", "4d", 0.25, 0.25, 0.5], ["Sb", "4e", 0, 0.4809, 0.25], ["Se", "8f", 0.0464, 0.1711, 0.6052], ["Se", "8f", 0.0657, 0.1592, 0.0953], ["Se", "8f", 0.1059, 0.0246, 0.5413], ["F", "4e", 0, 0.3071, 0.25], ["F", "4e", 0, 0.6543, 0.25], ["F", "8f", 0.0515, 0.4806, 0.449], ["F", "8f", 0.0836, 0.481, 0.2416], ["F", "8f", 0.1661, 0.286, 0.5011], ["F", "8f", 0.1694, 0.1534, 0.9014], ["F", "8f", 0.1953, 0.3756, 0.0202], ["F", "8f", 0.2064, 0.1216, 0.3702], ["F", "8f", 0.2253, 0.3633, 0.3488], ["F", "8f", 0.2335, 0.321, 0.827]]}}, "notes_on_the_results": {"notes": ["DFT reaches this structure both by itself and after a learned potential has taken the relaxation's first steps. No distortion of lower symmetry was looked for, except any that an order of spins or orbitals brings, so the crystal may be unstable against one.", "Its formula gives only the ratio of its atoms. Judged by their distances, some form Se6 groups.", "Through its 6 Se and 1 F, Ag1 shares a corner with 1 Sb. Through its 6 F, Ag2 shares corners with 6 Sb. Through their 6 F, Sb1 and Sb2 each share corners with 4 Ag. Through its 6 F, Sb3 shares corners with 5 Ag.", "The relaxed crystal is itself among the listed phases, one from the Materials Project, and the Materials Project or the COD lists a sample in its space group.", "No moments survive from a start with parallel spins.", "The band gap is direct, at Γ."]}, "run_times": {"relaxation_and_ground_state": ["The learned potential PET-MAD, first guess at the structure, which DFT may not use (60 atoms): 32 s on 4 vCPUs (Intel Xeon).", "r²SCAN single point, 2 runs (60 atoms, 16 k-points, spin-polarised): 27 to 29 s each on 16 vCPUs (AMD EPYC).", "r²SCAN single point (60 atoms, 6 k-points): 41 s on 4 vCPUs (Intel Xeon).", "r²SCAN relaxation, 4 runs (60 atoms): from 20 s (6 k-points, 4 steps) to 55 s (16 k-points, 9 steps) on 16 vCPUs (AMD EPYC), summing to 2.4 min.", "r²SCAN single point with band energies, 2 runs (60 atoms, 12 k-points): 29 s (bands at 14 k-points) and 50 s (bands at 48 k-points) on 16 vCPUs (AMD EPYC).", "r²SCAN+SOC single point with band energies (60 atoms, 6 k-points, bands at 12 k-points): 92 s on 16 vCPUs (AMD EPYC).", "Together these used 1.7 vCPU-hours."]}}